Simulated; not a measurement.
{"formula": "C10H8Cl2Cu2N2", "space_group": "P2_1/c", "property": "relaxed structure and formation energy", "method": {"name": "r²SCAN+rVV10", "program": "dft", "known_error": "On molecular and organic crystals with hydrogen in our tests, none with a Hubbard U, it put 14 formation energies 0.1 eV per atom below their measured enthalpies, and made volumes 5% too small, on average. Its competing phases and elements may have used any of our builds. Put on one zero, their energies agreed within 0.13 meV per atom in nine of ten, but about one magnetic run in fifty ended in another state."}, "notes": ["The hull is built from a list of measured and predicted phases of these elements, in the same method. Most of those were relaxed by a learned potential and then loosely by DFT, which in a few left the potential's cell as it was.", "In our tests the cohesive energies of 22 transition metals missed by 0.4 eV per atom on average, and a compound carries its elements' errors in proportion.", "The formation energy leaves out zero-point energy, which matters with so much hydrogen.", "An organic compound can lie far above the hull and still keep, since its bonds change only over high barriers.", "The groups are judged by their atoms' distances, and leave out bonds to metals.", "A label such as H1 counts that element's sites, in the structure's order.", "The formation energy is relative to N₂ molecules, H₂ molecules, fcc Cu, graphite and Cl₂ molecules.", "Our list of phases has no other structure of this formula, so none was compared.", "r²SCAN binds monovalent Cu in halides too weakly against divalent Cu and the metal, by 0.3 to 0.5 eV for each Cu atom in our tests against measurement. So it makes the real CuCl, CuBr and CuI unstable, and halides with less Cu too stable.", "r²SCAN+rVV10 puts Cu's and Ag's filled d levels too high, so such a compound's gap is typically 0.6 to 1.1 eV too narrow, and can close."], "values": {"formation_energy_eV_per_atom": -0.105, "energy_above_hull_meV_per_atom": 248, "cohesive_energy_eV_per_atom": 4.95, "band_gap_eV": 0.87, "gap_is_direct": false, "least_direct_gap_eV": 1.09, "density_g_per_cm3": 2.27, "volume_Å3_per_atom": 10.81, "magnetic_order": "none", "covalent_groups_of_non_metals_per_formula_unit": {"C10H8N2": 1}, "dimensions_of_bonding": 2, "is_polar": false, "nearest_neighbours_Å": {"H–C": 1.08, "N–C": 1.35, "C–C": 1.38, "N–Cu": 1.93, "Cu–Cl": 2.29}, "neighbours": {"N": "2 C at 1.35 Å (117° apart) and 1 Cu at 1.93 Å", "H1, H2, H3 and H4": "1 C at 1.08 to 1.09 Å", "Cu": "1 N at 1.93 Å, 3 Cl (1 at 2.29, 1 at 2.37 and 1 at 2.45 Å) and 1 Cu at 2.67 Å [CuNCl₃ tetrahedron, angles 101 to 126°]", "C1": "3 C (2 at 1.40 and 1 at 1.47 Å)", "C2 and C5": "1 H at 1.09 Å, 1 N at 1.35 Å and 1 C at 1.38 Å (N–C–C 123°)", "C3 and C4": "1 H at 1.08 Å and 2 C at 1.38 to 1.40 Å (C–C–C 120°)", "Cl": "3 Cu (1 at 2.29, 1 at 2.37 and 1 at 2.45 Å)"}, "lowest_mixture_of_other_formulas": [{"formula": "NH4Cl", "space_group": "P-43m", "share_of_atoms": 0.5, "formation_energy_eV_per_atom": -0.706, "structure_is_from": "the Materials Project"}, {"formula": "C", "share_of_atoms": 0.417}, {"formula": "Cu", "share_of_atoms": 0.083}], "energy_above_that_mixture_meV_per_atom": 248}, "measured": ["Measured at 100 K: a = 3.749 Å, b = 12.724 Å, c = 11.322 Å and β = 93.67° (Ahamad et al., ACS Omega, 2019; COD 4515044). The relaxed volume is 3.8% smaller. In the measured cell, the relaxed fractional coordinates put every atom but H within 0.11 Å of its measured place, and every H within 0.19 Å. A measured place of H is often rough, above all where it was found with X-rays, which hardly see H and put it too near the atom that it is bonded to.", "Measured: volume 11.23 Å³/atom (100 K, diffraction).", "Measured: volume 11.45 Å³/atom (293 K, diffraction).", "Measured: volume 11.51 Å³/atom (293 K, diffraction)."], "structure": {"cell": {"a": 3.661, "b": 12.656, "c": 11.197, "beta": 91.35}, "sites": [["N", "4e", 0.1197, 0.2223, 0.472], ["H", "4e", 0.139, 0.7358, 0.193], ["H", "4e", 0.2306, 0.5731, 0.6822], ["H", "4e", 0.2847, 0.0829, 0.1689], ["H", "4e", 0.3591, 0.2261, 0.6404], ["Cu", "4e", 0.2076, 0.0731, 0.4489], ["C", "4e", 0.0228, 0.0575, 0.9946], ["C", "4e", 0.0453, 0.7203, 0.6149], ["C", "4e", 0.0965, 0.6125, 0.6076], ["C", "4e", 0.1862, 0.1181, 0.0861], ["C", "4e", 0.2299, 0.2256, 0.0713], ["Cl", "4e", 0.3137, 0.4995, 0.15]], "relaxed_in": "r²SCAN+rVV10", "before_relaxation": {"source": "a measured one from the Crystallography Open Database", "space_group": "P2_1/c", "cell": {"a": 3.749, "b": 12.724, "c": 11.322, "beta": 93.67}, "sites": [["N", "4e", 0.1433, 0.225, 0.4691], ["H", "4e", 0.1138, 0.7465, 0.1884], ["H", "4e", 0.2058, 0.5744, 0.6719], ["H", "4e", 0.2803, 0.0848, 0.1554], ["H", "4e", 0.3678, 0.2379, 0.6318], ["Cu", "4e", 0.2356, 0.073, 0.4468], ["C", "4e", 0.0294, 0.0571, 0.9944], ["C", "4e", 0.0289, 0.7186, 0.6179], ["C", "4e", 0.0863, 0.6113, 0.6081], ["C", "4e", 0.1987, 0.1174, 0.0832], ["C", "4e", 0.2509, 0.2236, 0.0687], ["Cl", "4e", 0.3008, 0.5003, 0.1492]]}}, "notes_on_the_results": {"notes": ["DFT reaches this structure both by itself and after a learned potential has taken the relaxation's first steps. No distortion of lower symmetry was looked for, except any that an order of spins or orbitals brings, so the crystal may be unstable against one.", "Through its 1 N and 3 Cl, Cu shares edges with 2 Cu, and corners with 2 Cu (Cu–Cl–Cu 103°). That count leaves out C.", "The strongest bonds, judged by their lengths, form layers, and the shortest contact between those is H–H at 2.63 Å. Between atoms other than H it is C–Cl at 3.44 Å.", "The relaxed crystal is itself among the listed phases, and the Materials Project or the COD lists a sample in its space group.", "No lower state came from starting with parallel or opposed spins.", "The band gap is indirect, from the zone-boundary point k = (0, 0.5, 0) to the zone-boundary point k = (0.5, 0, 0). The least direct gap lies at a point near k = (0.24, 0, −0.17). Here k is in the reciprocal axes of the conventional cell."]}, "run_times": {"relaxation_and_ground_state": ["The learned potential PET-MAD, first guess at the structure, which DFT may not use (48 atoms): 26 s on 4 vCPUs (AMD EPYC).", "r²SCAN+rVV10 single point, 6 runs (48 atoms): from 9 s (16 k-points, spin-polarised) to 32 s (96 k-points) on 16 vCPUs (AMD EPYC), summing to 1.8 min.", "r²SCAN+rVV10 relaxation, 5 runs (48 atoms): from 13 s (16 k-points, 8 steps) to 46 s (40 k-points, 14 steps) on 16 vCPUs (AMD EPYC), summing to 1.8 min.", "r²SCAN+rVV10 single point with band energies, 3 runs (48 atoms, 48 k-points): from 13 s (bands at 10 k-points) to 30 s (bands at 108 k-points) on 16 vCPUs (AMD EPYC), summing to 61 s.", "Together these used 76 vCPU-minutes."]}}